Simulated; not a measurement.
{"formula": "Ba3Al2P4", "space_group": "C2/c", "property": "phonon spectrum", "method": {"name": "harmonic phonons by finite displacements in r²SCAN+rVV10", "program": "The DFT code for the forces and phonopy 4.13 for the interpolation, with our own scripts for the force constants and sums", "known_error": "In our tests of r²SCAN on insulators without moments, the highest optical frequency at Γ, without any longitudinal shift, was typically 1.3% from the measured one (91 crystals) and the entropy at 298 K 1.2% (62), with nine in ten within about 6 and 4%, but one soft polar mode was 30% too low."}, "notes": ["The force constants are from frozen waves at 6 distinct wavevectors, on a superlattice that is at least 13 Å across.", "The LO–TO splitting is from Born charges and ε∞ found by perturbation theory with r²SCAN.", "The optical frequencies at Γ are without the shift of the longitudinal modes.", "The sums over the modes are given whether or not the crystal survives to each temperature, and leave out anharmonicity and thermal expansion.", "An instability between the calculated wavevectors could be missed, as could a weak one to a uniform strain.", "The Debye temperature is that of a Debye spectrum with the same mean frequency, and can lie far from the usual one, which rests on the sound waves.", "The dispersion's lines are in the reciprocal axes of the conventional cell, and run from Γ up to the wave that doubles the primitive cell. A point with * is interpolated, which is least sure for the lowest branches, and can make a real mode imaginary. At ζ = 0 the longitudinal modes have their shift for that direction.", "Wavevectors q are in the reciprocal axes of the conventional cell.", "The remaining notes are on the crystal's structure and ground state.", "The gap in r²SCAN+rVV10 is typically 20 to 30% too narrow, by our tests."], "caution": "The crystal's structure or ground state is in some doubt; see the notes after the results.", "values": {"has_imaginary_modes": false, "highest_frequency_cm-1": 416, "optical_frequencies_at_gamma_cm-1": [50, 52, 59, 60, 65, 75, 77, 80, 85, 87, 90, 92, 94, 97, 102, 123, 130, 142, 144, 153, 154, 161, 166, 174, 177, 187, 203, 207, 222, 222, 224, 238, 245, 248, 253, 266, 278, 302, 310, 317, 321, 337, 339, 354, 364, 365, 365, 369, 380, 386, 397], "highest_longitudinal_frequency_at_gamma_cm-1": 416, "frequencies_at_zone_boundary_cm-1": {"q = (1/2, 1/2, 1/2)": [33, 36, 40, 53, 57, 58, 64, 71, 75, 77, 82, 82, 87, 88, 92, 95, 99, 110, 133, 137, 146, 149, 159, 162, 170, 174, 183, 187, 195, 199, 212, 215, 215, 217, 235, 239, 240, 244, 277, 282, 291, 293, 315, 316, 348, 353, 364, 367, 367, 375, 384, 389, 392, 398], "q = (0, 0, 1/2)": [33, 33, 42, 42, 54, 54, 66, 66, 72, 72, 86, 86, 90, 90, 92, 92, 98, 98, 135, 135, 152, 152, 153, 153, 172, 172, 185, 185, 194, 194, 210, 210, 217, 217, 234, 234, 248, 248, 281, 281, 300, 300, 315, 315, 347, 347, 366, 366, 369, 369, 380, 380, 400, 400], "q = (1, 0, 1/2)": [35, 35, 50, 50, 64, 64, 67, 67, 72, 72, 77, 77, 83, 83, 94, 94, 110, 110, 138, 138, 150, 150, 154, 154, 174, 174, 189, 189, 196, 196, 210, 210, 214, 214, 237, 237, 245, 245, 276, 276, 297, 297, 315, 315, 349, 349, 370, 370, 373, 373, 385, 385, 392, 392], "q = (1, 0, 0)": [40, 49, 50, 51, 61, 61, 62, 68, 68, 77, 79, 83, 87, 88, 92, 96, 99, 111, 118, 132, 145, 147, 151, 155, 166, 168, 173, 178, 187, 203, 210, 221, 222, 223, 239, 246, 247, 256, 264, 279, 300, 310, 316, 322, 337, 343, 360, 363, 365, 373, 375, 377, 397, 406], "q = (1/2, 1/2, 0)": [40, 42, 47, 51, 54, 54, 72, 75, 77, 77, 79, 82, 85, 88, 89, 96, 100, 104, 121, 125, 144, 148, 151, 160, 168, 169, 180, 182, 195, 197, 205, 207, 227, 227, 241, 249, 251, 254, 269, 269, 305, 307, 316, 319, 339, 340, 363, 364, 364, 372, 378, 384, 392, 413]}, "dispersion_cm-1": {"(ζ, 0, 0)": {"ζ = 0": [0, 0, 0, 50, 52, 59, 60, 65, 75, 77, 80, 85, 87, 92, 92, 94, 97, 102, 125, 130, 144, 153, 154, 161, 165, 174, 174, 177, 187, 203, 207, 222, 222, 224, 245, 247, 249, 253, 266, 278, 302, 310, 317, 321, 337, 339, 355, 364, 365, 365, 380, 386, 397, 400], "ζ = 1/2*": [26, 31, 49, 51, 57, 60, 63, 67, 71, 75, 75, 82, 86, 89, 92, 93, 100, 106, 122, 131, 144, 152, 154, 162, 163, 168, 174, 177, 187, 203, 208, 221, 222, 224, 241, 247, 250, 253, 265, 279, 301, 310, 317, 322, 338, 340, 358, 363, 365, 368, 380, 380, 398, 402], "ζ = 1": [40, 49, 50, 51, 61, 61, 62, 68, 68, 77, 79, 83, 87, 88, 92, 96, 99, 111, 118, 132, 145, 147, 151, 155, 166, 168, 173, 178, 187, 203, 210, 221, 222, 223, 239, 246, 247, 256, 264, 279, 300, 310, 316, 322, 337, 343, 360, 363, 365, 373, 375, 377, 397, 406]}, "(0, ζ, 0)": {"ζ = 0": [0, 0, 0, 50, 52, 59, 60, 65, 75, 77, 80, 85, 87, 90, 92, 94, 97, 102, 123, 140, 142, 144, 153, 161, 166, 168, 175, 177, 187, 203, 207, 222, 222, 224, 238, 247, 250, 253, 266, 278, 310, 310, 317, 321, 337, 345, 354, 364, 365, 369, 378, 380, 397, 416], "ζ = 1/2*": [34, 39, 47, 52, 57, 60, 68, 69, 73, 75, 83, 84, 88, 89, 92, 95, 98, 105, 120, 126, 145, 146, 150, 159, 167, 170, 181, 181, 195, 197, 205, 207, 227, 227, 239, 248, 252, 255, 269, 270, 303, 309, 316, 319, 337, 343, 363, 365, 365, 373, 376, 384, 390, 415], "ζ = 1": [40, 49, 50, 51, 61, 61, 62, 68, 68, 77, 79, 83, 87, 88, 92, 96, 99, 111, 118, 132, 145, 147, 151, 155, 166, 168, 173, 178, 187, 203, 210, 221, 222, 223, 239, 246, 247, 256, 264, 279, 300, 310, 316, 322, 337, 343, 360, 363, 365, 373, 375, 377, 397, 406]}, "(0, 0, ζ)": {"ζ = 0": [0, 0, 0, 50, 52, 59, 63, 65, 75, 77, 80, 85, 87, 91, 92, 94, 97, 102, 130, 137, 144, 149, 153, 154, 161, 167, 174, 177, 187, 205, 207, 222, 222, 224, 241, 245, 247, 253, 274, 278, 302, 310, 317, 321, 337, 339, 354, 364, 365, 369, 380, 386, 397, 405], "ζ = 1/4*": [22, 28, 39, 50, 53, 53, 58, 71, 74, 74, 76, 85, 90, 90, 92, 93, 98, 98, 131, 132, 145, 152, 156, 160, 164, 169, 173, 187, 188, 200, 204, 219, 222, 227, 237, 238, 242, 254, 270, 289, 294, 307, 316, 317, 343, 350, 351, 366, 367, 373, 377, 383, 398, 403], "ζ = 1/2": [33, 33, 42, 42, 54, 54, 66, 66, 72, 72, 86, 86, 90, 90, 92, 92, 98, 98, 135, 135, 152, 152, 153, 153, 172, 172, 185, 185, 194, 194, 210, 210, 217, 217, 234, 234, 248, 248, 281, 281, 300, 300, 315, 315, 347, 347, 366, 366, 369, 369, 380, 380, 400, 400]}}, "density_of_states": {"bin_width_cm-1": 25, "percent_of_modes": [0, 6, 11, 14, 3, 6, 9, 7, 6, 8, 3, 4, 5, 3, 8, 6, 1]}, "mean_frequency_cm-1": 196, "mean_frequency_by_element_cm-1": {"Ba": 82, "Al": 286, "P": 237}, "debye_temperature_of_the_mean_frequency_K": 376, "widest_gap_cm-1": 15, "branch_groups": [{"branches": 38, "range_cm-1": [0, 256], "kinetic_energy_percent": {"Ba": 47, "P": 41, "Al": 12}}, {"branches": 6, "range_cm-1": [264, 322], "kinetic_energy_percent": {"P": 70, "Al": 30}}, {"branches": 10, "range_cm-1": [337, 416], "kinetic_energy_percent": {"Al": 57, "P": 43}}], "zero_point_energy_meV_per_atom": 36.5, "vibrational_free_energy_meV_per_atom": {"50 K": 36, "100 K": 31, "200 K": 13, "298 K": -17, "600 K": -147, "1000 K": -380}, "vibrational_entropy_J_per_K_mol_atoms": {"50 K": 4.5, "100 K": 11.8, "200 K": 24.0, "298 K": 32.7, "600 K": 49.3, "1000 K": 61.8}, "isochoric_heat_capacity_J_per_K_mol_atoms": {"50 K": 7.3, "100 K": 14.1, "200 K": 20.6, "298 K": 22.7, "600 K": 24.3, "1000 K": 24.7}, "isochoric_specific_heat_at_298_K_J_per_g_K": 0.347, "mean_on_site_force_constant_N_per_m": {"Ba": 66, "Al": 145, "P": 116}, "rms_displacement_along_one_axis_at_298_K_Å": {"Ba": 0.118, "Al": 0.094, "P": 0.102}, "rms_displacement_along_one_axis_at_0_K_Å": {"Ba": 0.042, "Al": 0.052, "P": 0.053}, "rms_displacement_by_axis_at_298_K_Å": {"Ba": {"a": 0.112, "b": 0.106, "c": 0.132}, "Al": {"a": 0.096, "b": 0.086, "c": 0.101}, "P": {"a": 0.102, "b": 0.09, "c": 0.112}}}, "structure": {"cell": {"a": 13.599, "b": 10.476, "c": 6.998, "beta": 94.86}, "sites": [["Ba", "4e", 0, 0.1005, 0.25], ["Ba", "8f", 0.1282, 0.3703, 0.571], ["Al", "8f", 0.2061, 0.1228, 0.9338], ["P", "8f", 0.1222, 0.3141, 0.0275], ["P", "8f", 0.1689, 0.07, 0.6012]], "relaxed_in": "r²SCAN+rVV10", "starting_structure": "a calculated one from the Open Quantum Materials Database"}, "ground_state": {"method": "r²SCAN+rVV10", "program": "dft", "energy_above_hull_meV_per_atom": 12, "magnetic_order": "none"}, "notes_on_the_results": {"notes": ["The zone's boundary is listed only where a wave doubles the cell. The softest mode there has 88% of its kinetic energy on Ba. Ba moves furthest.", "The remaining notes are on the crystal's structure and ground state.", "The crystal lies 12 meV per atom above another structure of this formula, one from the Materials Project in space group Pnma."]}, "run_times": {"this_property": ["r²SCAN+rVV10 single point, 125 runs: from 11 s (18 atoms, 64 k-points) to 72 s (36 atoms, 32 k-points) on 16 vCPUs, summing to 61 min.", "r²SCAN DFPT permittivity and Born charges with their ground state (18 atoms, 50 k-points, further k-points of its own for the field's response): 55 s on 16 vCPUs (AMD EPYC).", "phonopy, phonon spectrum and thermal properties from given force constants (18 atoms): 5 s on 4 vCPUs (AMD EPYC).", "phonopy, phonon density of states from given force constants (18 atoms): 3 s on 4 vCPUs (AMD EPYC).", "phonopy, phonon dispersion from given force constants (18 atoms): 2 s on 4 vCPUs (AMD EPYC).", "Together these used 17 vCPU-hours."]}}